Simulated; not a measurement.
{"formula": "Y4Ag3Au", "space_group": "P4/mmm", "property": "plasma frequency and Fermi velocity", "method": {"name": "r²SCAN", "program": "The DFT code and BoltzTraP2 26.3.1", "known_error": "In our tests on 28 metals, its plasma frequencies missed the measured ones by 13% in the median and were mostly too high, most of all in the magnets Fe and FeSn, at 1.7 and 2.6 times the measured."}, "notes": ["BoltzTraP2 interpolated the bands from 128 irreducible k-points. The sums over the Fermi surface are at 300 K, without spin–orbit coupling. The plasma frequency is Drude's, unscreened. All electrons are taken to have one mean free path λ, which isn't calculated. Correlations that make electrons heavier are left out."], "structure": {"cell": {"a": 3.614, "c": 14.469}, "sites": [["Y", "2g", 0, 0, 0.126], ["Y", "2g", 0, 0, 0.3786], ["Ag", "1c", 0.5, 0.5, 0], ["Ag", "2h", 0.5, 0.5, 0.2504], ["Au", "1d", 0.5, 0.5, 0.5]], "relaxed_in": "r²SCAN", "starting_structure": "a calculated one from the Alexandria database"}, "values": {"plasma_frequency_eV": 4.96, "rms_fermi_velocity_1e5_m_per_s": 6.43, "resistivity_times_mean_free_path_1e-16_ohm_m2": 13.2, "lowest_plasma_frequency_eV": 4.74, "highest_plasma_frequency_eV": 5.07, "resistivity_times_mean_free_path_along_best_axis_1e-16_ohm_m2": 12.4, "resistivity_times_mean_free_path_along_worst_axis_1e-16_ohm_m2": 15.0}, "ground_state": {"method": "r²SCAN", "program": "dft", "energy_above_hull_meV_per_atom": 6, "magnetic_order": "none"}, "notes_on_the_results": {"notes": ["The plasma frequency is 5.07 eV in the ab plane and 4.74 along c, with a root mean square of 4.96. On their own k-mesh, these sums have 0.54 states per eV and atom at the Fermi level.", "The resistivity times λ is 12.4 × 10⁻¹⁶ Ω m² in the ab plane and 15.0 along c, with a harmonic mean of 13.2."]}, "run_times": {"this_property": ["r²SCAN single point with band energies (8 atoms, 256 k-points, bands at 56 k-points): 20 s on 4 vCPUs (AMD EPYC).", "r²SCAN single point with band energies, 2 runs (8 atoms, 256 k-points): 8 s (bands at 128 k-points) and 15 s (bands at 320 k-points) on 16 vCPUs (AMD EPYC).", "BoltzTraP2, band interpolation and Boltzmann transport, 2 runs (8 atoms): 8 s (7 bands, 56 irreducible k-points) and 8 s (8 bands, 128 irreducible k-points) on 4 vCPUs (AMD EPYC).", "Together these used 8.5 vCPU-minutes."]}}